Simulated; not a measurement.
{"formula": "Y2Ir3Ga9", "space_group": "Cmcm", "property": "Mössbauer parameters", "of": {"nucleus": "193Ir"}, "method": {"name": "r²SCAN", "program": "dft", "known_error": "These runs use's own PAW data, which differ from the ground state's."}, "notes": ["Spin–orbit coupling is left out, which can move the gradients at and beside Ir. In our tests it moved some heavy elements' by next to nothing, and Bi's in Bi₂Se₃ by over half."], "structure": {"cell": {"a": 12.991, "b": 7.516, "c": 9.466}, "sites": [["Y", "8g", 0.1646, 0.1668, 0.25], ["Ir", "4a", 0, 0, 0], ["Ir", "8e", 0.3286, 0, 0], ["Ga", "4c", 0, 0.8703, 0.25], ["Ga", "8f", 0, 0.3343, 0.0664], ["Ga", "8g", 0.1032, 0.5595, 0.25], ["Ga", "16h", 0.1665, 0.1675, 0.5784]], "relaxed_in": "r²SCAN", "starting_structure": "a calculated one from the Materials Project"}, "values": {"sites": {"Ir1": {"isomer_shift_mm_per_s": -0.36, "quadrupole_splitting_mm_per_s": 0.48, "Vzz_1e21_V_per_m2": 3.08, "asymmetry": 0.28, "Vzz_axis": "at 45° to its shortest bond (to Ga)"}, "Ir2": {"isomer_shift_mm_per_s": -0.32, "quadrupole_splitting_mm_per_s": 0.47, "Vzz_1e21_V_per_m2": 3.06, "asymmetry": 0.06, "Vzz_axis": "at 33° to its shortest bond (to Ga)"}}, "mean_isomer_shift_mm_per_s": -0.34}, "ground_state": {"method": "r²SCAN", "program": "dft", "energy_above_hull_meV_per_atom": 0, "magnetic_order": "none"}, "notes_on_the_results": {"notes": ["The parameters are for atoms at rest. Velocities are for the γ ray of 73 keV. The splitting has the sign of eQVzz, for the ground level's tabulated quadrupole moment Q of +751 mb (Stone, IAEA, INDC(NDS)-0833, 2021). A site's number counts its element's sites in the structure's order.", "By Löwdin's projections in the DFT code, Ir1's d orbitals hold 8.10 electrons, and dxy + dx²−y² − (dxz + dyz)/2 − dz² is 0.00, with z along the axis of Vzz; Ir2's d orbitals hold 8.10 electrons, and dxy + dx²−y² − (dxz + dyz)/2 − dz² is +0.03, with z along the axis of Vzz. These counts move charge from anions to cations, so they compare only between sites with like neighbours, and to about 0.03 electron. A positive imbalance makes Vzz more positive, but uneven p orbitals, which aren't counted, often outweigh it.", "The isomer shift is against Ir metal, from the density at the nucleus by a straight line that is fitted to the measured shifts of 7 sites. So few sites make the known error itself unsure, and five of them are complex ions, which we calculated in salts of our own choice."]}, "run_times": {"this_property": ["r²SCAN single point with electric field gradients (28 atoms, 240 k-points): 68 s on 4 vCPUs (Intel Xeon).", "r²SCAN single point with electric field gradients on a coarser k-mesh as a check (28 atoms, 144 k-points): 1.9 min on 4 vCPUs (Intel Xeon).", "r²SCAN single point (28 atoms, 192 k-points): 61 s on 16 vCPUs (Intel Xeon).", "Together these used 29 vCPU-minutes."]}}